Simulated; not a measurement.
{"formula": "Cu2ScO4", "space_group": "I4_1/a", "property": "Raman spectrum", "method": {"name": "harmonic modes at Γ, from force constants by displacements in r²SCAN", "program": "The DFT code, with our own scripts for the modes and their symmetries", "known_error": "In our tests on 11 magnets with a gap, ten of them with a U, half of 62 measured Raman lines were met within 1.2%, and nine in ten within 3.8%."}, "notes": ["Only a few kinds of bond are examined in naming a mode's motion, so it may also stretch others.", "The magnetic order has less symmetry than the atoms, and the modes are averaged over its domains, so any splitting that it causes is left out.", "Scattering by magnons is left out.", "The remaining notes are on the crystal's structure and ground state.", "r²SCAN can choose the wrong magnetic order, or give one to a crystal that really has none."], "caution": "The crystal's structure or ground state is in some doubt; see the notes after the results.", "values": {"lines_allowed_by_symmetry": 11, "strongest_line_cm-1": null, "strongest_line_percent_of_area": null, "strongest_line_efficiency_1e-9_per_cm_per_sr": null, "total_efficiency_1e-9_per_cm_per_sr": null, "lines": [{"frequency_cm-1": 252, "symmetry": "Bg", "kinetic_energy_and_motion": "Sc 97%"}, {"frequency_cm-1": 258, "symmetry": "Eg", "kinetic_energy_and_motion": "Sc 97%"}, {"frequency_cm-1": 292, "symmetry": "Ag", "kinetic_energy_and_motion": "O 100%"}, {"frequency_cm-1": 341, "symmetry": "Eg", "kinetic_energy_and_motion": "O 98%"}, {"frequency_cm-1": 356, "symmetry": "Bg", "kinetic_energy_and_motion": "O 97%"}, {"frequency_cm-1": 471, "symmetry": "Eg", "kinetic_energy_and_motion": "O 100%; stretches Cu–O"}, {"frequency_cm-1": 499, "symmetry": "Bg", "kinetic_energy_and_motion": "O 100%; stretches Cu–O"}, {"frequency_cm-1": 502, "symmetry": "Ag", "kinetic_energy_and_motion": "O 100%; stretches Cu–O"}, {"frequency_cm-1": 545, "symmetry": "Eg", "kinetic_energy_and_motion": "O 100%; stretches Cu–O"}, {"frequency_cm-1": 546, "symmetry": "Ag", "kinetic_energy_and_motion": "O 100%; stretches Cu–O"}, {"frequency_cm-1": 614, "symmetry": "Bg", "kinetic_energy_and_motion": "O 100%; stretches Cu–O"}], "optical_modes_by_where_symmetry_allows_them": {"Raman": "3Ag + 4Bg + 4Eg", "infrared": "6Au + 6Eu", "neither Raman nor infrared": "6Bu"}}, "structure": {"origin_choice": 2, "cell": {"a": 5.434, "c": 9.365}, "sites": [["Cu", "8c", 0, 0, 0], ["Sc", "4b", 0, 0.25, 0.625], ["O", "16f", 0.1547, 0.0546, 0.8219]], "relaxed_in": "r²SCAN", "starting_structure": "a calculated one from the Alexandria database"}, "ground_state": {"method": "r²SCAN", "program": "dft", "energy_above_hull_meV_per_atom": 5, "magnetic_order": "antiferromagnetic"}, "notes_on_the_results": {"notes": ["The lines' areas aren't calculated. The DFT code gives a magnet's only in a GGA, and in PBEsol without a U this one has no gap, or almost none.", "A separate calculation of its harmonic spectrum, by frozen waves, found no imaginary mode at its own wavevectors.", "The remaining notes are on the crystal's structure and ground state.", "In its magnetic order, a distortion strains the crystal by up to 2.2% and shifts atoms by up to 0.04 Å, which is averaged out in the structure that is given.", "Without a U, the gap in r²SCAN of a compound with moments on an open d shell can be several times too narrow."]}, "run_times": {"this_property": ["r²SCAN finite-difference Γ-point phonons with their ground state (14 atoms, 288 k-points, spin-polarised): 14 min on 16 vCPUs (Intel Xeon).", "PBEsol single point (14 atoms, 75 k-points, spin-polarised): 24 s on 4 vCPUs (Intel Xeon).", "Together these used 3.8 vCPU-hours."]}}